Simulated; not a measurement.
{"series": "adsorption of a growth species, as the face changes (reaction: GaCH₃(g) → GaCH₃*; crystal: AlN; cover: none)", "what_changes": "the face", "about": "These values are gathered from the members' own records, and the series may have further members that aren't given here. A pair of members is compared in the methods that have both. The methods disagree on it if two put it in opposite orders, each by more than any stated margin, and it's otherwise too close to tell if one is within that margin. Signs are counted likewise. A percentage is null where the mean size is within the margin. Agreement between methods doesn't show that they're right.", "quantities": [{"quantity": "the adsorption energy, in eV", "methods_and_checks": ["Plane-wave PAW DFT on slabs in the DFT code, with no zero-point terms. A learned potential proposed the structures, r²SCAN+rVV10 converged them, and any other method is a single point on those. This sort of step hasn't been checked against measurements. Where 17 of our saddles' energies from the gas were set against experiments, mostly for small molecules on silicon and metals, r²SCAN+rVV10 was off by 0.38 eV on average (70% of their mean size), and too low in 16. On the same structures the error was 0.30 eV (55%) in rev-vdW-DF2, 0.28 eV (51%) in RPBE. RPBE has no dispersion term, so can put a state that dispersion binds, as it does a large adsorbed molecule, far too high. The methods' agreement is therefore also counted without it."], "members": [{"member": "(000-1)-2×2 with metal adatoms", "r²SCAN+rVV10": -2.61, "HSE06-D3(BJ)": -2.74, "rev-vdW-DF2": -2.26, "RPBE": -1.67, "ωB97M-V": -2.39}, {"member": "(0001)-2×2 with metal adatoms", "note": "Its own record lists a doubt.", "r²SCAN+rVV10": -2.92, "HSE06-D3(BJ)": -3.02, "rev-vdW-DF2": -2.54, "RPBE": -2.08, "ωB97M-V": -2.63}, {"member": "(10-10)", "r²SCAN+rVV10": -2.47, "HSE06-D3(BJ)": -2.54, "rev-vdW-DF2": -2.14, "RPBE": -1.68, "ωB97M-V": -2.26}], "agreement": {"margin": 0.03, "all methods but RPBE": {"on_each_member's_sign": {"agree": 3, "disagree": 0}, "on_each_pair's_order": {"agree": 3, "disagree": 0}}, "all methods": {"on_each_member's_sign": {"agree": 3, "disagree": 0}, "on_each_pair's_order": {"agree": 2, "disagree": 0, "too_close_to_tell": 1}}, "HSE06-D3(BJ) against r²SCAN+rVV10": {"on_each_member's_sign": {"agree": 3, "disagree": 0}, "on_each_pair's_order": {"agree": 3, "disagree": 0}, "mean_difference": -0.1, "mean_absolute_difference_as_percent_of_the_mean_size": 3.8, "mean_absolute_difference_in_changes_between_members_as_percent_of_their_mean_size": 13.3}, "rev-vdW-DF2 against r²SCAN+rVV10": {"on_each_member's_sign": {"agree": 3, "disagree": 0}, "on_each_pair's_order": {"agree": 3, "disagree": 0}, "mean_difference": 0.353, "mean_absolute_difference_as_percent_of_the_mean_size": 13.3, "mean_absolute_difference_in_changes_between_members_as_percent_of_their_mean_size": 11.1}, "ωB97M-V against r²SCAN+rVV10": {"on_each_member's_sign": {"agree": 3, "disagree": 0}, "on_each_pair's_order": {"agree": 3, "disagree": 0}, "mean_difference": 0.24, "mean_absolute_difference_as_percent_of_the_mean_size": 9.0, "mean_absolute_difference_in_changes_between_members_as_percent_of_their_mean_size": 17.8}, "RPBE against r²SCAN+rVV10": {"on_each_member's_sign": {"agree": 3, "disagree": 0}, "on_each_pair's_order": {"agree": 2, "disagree": 0, "too_close_to_tell": 1}, "mean_difference": 0.857, "mean_absolute_difference_as_percent_of_the_mean_size": 32.1, "mean_absolute_difference_in_changes_between_members_as_percent_of_their_mean_size": 33.3}}}]}